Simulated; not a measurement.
{"formula": "Na2BaSr2Sn2", "space_group": "R-3m", "property": "relaxed structure and formation energy", "method": {"name": "r²SCAN", "program": "dft", "known_error": "On alloys and other crystals with few anions or none in our tests, it missed measured formation enthalpies by 0.05 eV per atom and volumes by 1.5% on average. Its competing phases and elements may have used any of our builds. Put on one zero, their energies agreed within 0.13 meV per atom in nine of ten, but about one magnetic run in fifty ended in another state."}, "notes": ["A learned potential took the relaxation's first steps, and DFT finished it. No distortion of lower symmetry was looked for, except any that an order of spins or orbitals brings, so the crystal may be unstable against one.", "The values with spin–orbit coupling rest on a further run, with no atom moved. All the others leave it out.", "The hull is built from a list of measured and predicted phases of these elements, in the same method. Most of those were relaxed by a learned potential and then loosely by DFT, which in a few left the potential's cell as it was.", "Our list of phases has no other structure of this formula, so none was compared.", "With spin–orbit coupling a gap in r²SCAN is usually too narrow, so it needn't be nearer the real one than the gap without."], "caution": "Some of these results are doubtful; see the notes after them.", "values": {"formation_energy_eV_per_atom": -0.54, "energy_above_hull_meV_per_atom": 44, "cohesive_energy_eV_per_atom": 2.58, "band_gap_eV": 0.55, "gap_is_direct": false, "least_direct_gap_eV": 0.79, "density_g_per_cm3": 3.85, "volume_Å3_per_atom": 36.71, "magnetic_order": "none", "formation_energy_with_spin_orbit_eV_per_atom": -0.541, "band_gap_with_spin_orbit_eV": 0.44, "least_direct_gap_with_spin_orbit_eV": 0.74, "dimensions_of_bonding": 3, "is_polar": false, "nearest_neighbours_Å": {"Na–Sn": 3.2, "Sr–Sn": 3.48, "Na–Ba": 3.75}, "neighbours": {"Na": "3 Sn at 3.20 Å, 3 Sr at 3.67 Å and 3 Ba at 3.75 Å", "Ba": "6 Na at 3.75 Å, 2 Sr at 3.85 Å and 6 Sn at 3.99 Å", "Sr": "4 Sn (3 at 3.48 and 1 at 3.58 Å), 3 Na at 3.67 Å, 3 Sr at 3.83 Å and 1 Ba at 3.85 Å", "Sn": "3 Na at 3.20 Å, 4 Sr (3 at 3.48 and 1 at 3.58 Å) and 3 Ba at 3.99 Å"}, "lowest_mixture_of_other_formulas": [{"formula": "Na2SrSn", "space_group": "Pnma", "share_of_atoms": 0.571, "formation_energy_eV_per_atom": -0.429, "structure_is_from": "Alexandria"}, {"formula": "BaSrSn", "space_group": "Pnma", "share_of_atoms": 0.429, "formation_energy_eV_per_atom": -0.791, "structure_is_by_analogy": true}], "energy_above_that_mixture_meV_per_atom": 44}, "structure": {"cell": {"a": 5.49, "c": 29.542}, "sites": [["Na", "6c", 0, 0, 0.401], ["Ba", "3a", 0, 0, 0], ["Sr", "6c", 0, 0, 0.1303], ["Sn", "6c", 0, 0, 0.2515]], "relaxed_in": "r²SCAN", "before_relaxation": {"source": "a calculated one from the Alexandria database", "space_group": "R-3m", "cell": {"a": 5.512, "c": 29.661}, "sites": [["Na", "6c", 0, 0, 0.401], ["Ba", "3a", 0, 0, 0], ["Sr", "6c", 0, 0, 0.1305], ["Sn", "6c", 0, 0, 0.2518]]}}, "notes_on_the_results": {"notes": ["With a gap as narrow as this crystal's, r²SCAN can put the wrong valley lowest, as it does in Ge.", "The formation energy is relative to bcc Na, bcc Ba, fcc Sr (ferromagnetic in r²SCAN, unlike the real metal; the moments lower that metal by about 8 meV per Sr atom) and grey Sn.", "No moments survive from a start with parallel spins.", "The band gap is indirect, from the zone-boundary point k = (0, 0, 1.5) to the zone-boundary point k = (0, 0.5, 1). The least direct gap lies at the zone-boundary point k = (0, 0.5, 1). Here k is in the reciprocal axes of the conventional cell.", "At its size, the gap in r²SCAN is typically 20 to 40% too narrow, by our tests, and can be under half the real one."]}, "run_times": {"relaxation_and_ground_state": ["The learned potential PET-MAD, first guess at the structure, which DFT may not use (7 atoms): 12 s on 4 vCPUs (AMD EPYC).", "r²SCAN single point, 2 runs (7 atoms, 49 k-points): 6 s and 17 s (spin-polarised) on 4 vCPUs (Intel Xeon).", "r²SCAN relaxation (7 atoms, 81 k-points, 6 steps): 16 s on 4 vCPUs (Intel Xeon).", "r²SCAN relaxation (7 atoms, 196 k-points, 3 steps): 6 s on 16 vCPUs (Intel Xeon).", "r²SCAN single point with band energies, 3 runs (7 atoms, 108 k-points): from 9 s (bands at 7 k-points) to 22 s (bands at 69 k-points) on 4 vCPUs (Intel Xeon), summing to 42 s.", "r²SCAN+SOC single point with band energies (7 atoms, 49 k-points, bands at 10 k-points): 17 s on 4 vCPUs (Intel Xeon).", "r²SCAN+SOC single point with band energies (7 atoms, 49 k-points, with a search for the band edges over many further k-points): 19 s on 16 vCPUs (Intel Xeon).", "Together these used 14 vCPU-minutes."]}}